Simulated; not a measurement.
{"step": "AlH2Br* → AlH2* + Br*", "face": "Mo(110)", "about": "Part of a network of reactions for the thermal atomic layer deposition of Mo on itself. The slab was cut from the crystal at rev-vdW-DF2's lattice (a = 3.149 Å), and is 6.7 Å thick, with its lowest 50% of atoms held. In rev-vdW-DF2's tests of this slab with Cl, CO and an adatom, a finer k-mesh than the energies' moved an energy of adsorption by up to 0.03 eV (1.5%), a wider cell (where the site was the same) by 0.02 eV (0.8%), and more held layers by 0.02 eV (0.9%), where the percentages are of those energies' mean size. ", "method": "Plane-wave PAW DFT in our DFT code. rev-vdW-DF2 made the structures and vibrations, from starts that learned potentials proposed, and r²SCAN+rVV10, optB88-vdW and RPBE are single points on those structures. optB88-vdW is close kin to rev-vdW-DF2, so their agreement shows little, and RPBE has no dispersion, so it binds large fragments too weakly. A star marks what is adsorbed. Each fragment is alone in its cell on a clean face, where a film that grows is crowded and rough. Energies are electronic, with no zero-point energy unless they say so. The slab is Mo64, with its lowest 32 atoms held, in a cell of 1.12 nm² by 22.5 Å, with a dipole correction. Its k-mesh is 2×2 shifted for structures and 3×3 for energies, which are extrapolated from a Gaussian smearing of 0.2 eV. Each energy had a search for lower electronic states. rev-vdW-DF2's also tested for a magnet, and the other methods have spin only where it found one. Wavenumbers are with the slab held still, so by the reduced mass the stretch of a bond to one of its atoms is too low, by up to about half where that atom is much the lighter. Reactants and products are each at their lowest found, and apart, from runs that aren't among those timed here. Free molecules and solids were relaxed in rev-vdW-DF2 too, in cells and meshes of their own, and each method has one cutoff for them and the slab. Atoms count as bonded within 1.22 times the sum of their covalent radii plus 0.1 Å, and hollows of different stacking aren't told apart.", "search": "The learned potential PET-MAD began 18 scans and 40 guesses with the bonds half made, and refined the lowest, which it also tried at 24 other places. Another learned potential climbed from 32 copies of the lowest tops. DFT tried 2 of the lowest paths, and a lower one may exist. Moves between sites and conformers are taken to be faster than the step. One calculator jumped between all these structures, which is the likely cause of any warning on its trajectory's energy.", "known_errors": ["Against 15 barriers of small molecules on Ru, Rh, Ir and NiAl, derived from measurements (three are those of functionals that match molecular beams, one of them RPBE), the mean absolute error was 0.41 eV (46% of the mean size) in rev-vdW-DF2, 0.50 (55%) in r²SCAN+rVV10, 0.35 (39%) in optB88-vdW and 0.16 (18%) in RPBE. On average rev-vdW-DF2 put the 7 from the gas 0.56 eV (77%) too low, the 5 splittings on the surface 0.29 eV (31%) too low and the 3 recombinations 0.28 eV (22%) too high. In rev-vdW-DF2, 29 differences between them of over 0.2 eV (0.87 on average) were 58% off, and 86% had the right sign. So rev-vdW-DF2 missed our pass mark (0.2 eV and 25%, with differences under 50% off and 85% right in sign). RPBE met it. Trends between faces are barely tested. No measured case had a halogen, a precursor or a large ligand, or was on Mo or a silicide.", "In all 26 whole reactions that were checked against tabulated enthalpies (of metal halides, carbonyls and RuO₄), all four methods put the way from the gaseous precursor to the film too far uphill, by a mean 1.6 to 1.9 eV a molecule (47% to 57% of the mean size). Their spread doesn't show this error, and how it's shared among the steps is unknown.", "A random 162 steps were searched again on PET-MAD alone, about three times as hard and from another seed. In rev-vdW-DF2 its top was over 0.1 eV lower (about 14% of a typical barrier) in 24, and that much higher in 11. Only 10 of the lower ones were converged saddles that lead to the products, and those were at most 0.5 eV lower.", "As a test of the program alone, VASP made r²SCAN+rVV10 single points on the same structures for 1099 steps of smaller fragments without spin. Its barriers differed from our DFT code's by a mean 0.004 eV (0.6% of their mean size), and by at most 0.03."], "outcome": "On the lowest proposed path DFT couldn't converge this step's saddle, so the barrier is only an estimate, which may be too high or too low. The top is no stationary point: DFT relaxed it with its reacting coordinates held where PET-MAD's path was highest, and with springs on any other bond within the adsorbate that was about to part. ", "reaction_energy_eV": {"rev-vdW-DF2": -0.42, "r²SCAN+rVV10": -0.41, "optB88-vdW": -0.39, "RPBE": -0.13, "range": "0.29 eV, 86% of their mean size (0.03 eV without RPBE)", "signs": "agree"}, "in_rev-vdW-DF2": {"apart": {"AlH2Br*": "Al to 3 Mo; H to 1 Mo (×2)", "AlH2*": "Al to 4 Mo; H to 1 Mo", "Br*": "Br to 3 Mo"}, "at_the_top": {"bonds_to_the_slab_Å": {"Al1–Mo(s)": [2.58, 2.62, 2.79], "Br2–Mo(s)": [2.7], "H3–Mo(s)": [1.83], "H4–Mo(s)": [1.82]}, "own_bonds_Å": {"Al1–Br2": 2.55, "Al1–H3": 1.89, "Al1–H4": 1.89}, "bader_charge_e": -0.52, "bader_charges_e": {"Al1": 1.25, "Br2": -0.65, "H3": -0.56, "H4": -0.56}, "work_function_eV": {"clean": 4.84, "with_it": 4.59}, "d_band_centre_of_the_bonded_atoms_when_clean_eV": -0.21, "largest_move_of_a_slab_atom_Å": 0.1, "wavenumbers_cm-1": "213i 99i 49 68 125 206 245 272 730 742 1460 1502", "structure_Å": "Al1 0.00 0.00 2.03; Br2 -2.10 1.35 2.54; H3 0.74 1.71 1.69; H4 -1.33 -1.29 1.65; Mo(s) -0.50 -1.57 0.05; Mo(s) -1.45 1.11 -0.07; Mo(s) 1.36 1.09 0.08"}}, "notes": ["No barrier was sought between the gas and its adsorbed state."], "run_times": ["a search for a fragment's poses with the learned potential PET-MAD (68 atoms): 282 s on 16 vCPUs (Intel Xeon).", "a search for a step's saddles with the learned potential PET-MAD (68 atoms): 538 s on 16 vCPUs (AMD EPYC).", "rev-vdW-DF2 search for a saddle and its ends in our DFT code, with the learned potential PET-MAD choosing the steps, 2 runs (68 atoms): 275 to 1,351 s each on 16 vCPUs (AMD EPYC, Intel Xeon).", "rev-vdW-DF2 relaxation of a slab in our DFT code (64 atoms): 29 s on 16 vCPUs (AMD EPYC).", "rev-vdW-DF2 single point on a slab in our DFT code, with a search for lower electronic states, 3 runs (64 to 68 atoms): 19 to 242 s each on 16 vCPUs (AMD EPYC).", "r²SCAN+rVV10 single point on a slab in our DFT code, with a search for lower electronic states, 2 runs (64 to 68 atoms): 123 to 382 s each on 16 vCPUs (AMD EPYC, Intel Xeon).", "optB88-vdW single point on a slab in our DFT code, with a search for lower electronic states, 2 runs (64 to 68 atoms): 37 to 43 s each on 16 vCPUs (AMD EPYC).", "RPBE single point on a slab in our DFT code, with a search for lower electronic states, 2 runs (64 to 68 atoms): 32 to 74 s each on 16 vCPUs (AMD EPYC, Intel Xeon).", "searches for saddles and their ends with a learned potential, and not DFT (68 atoms): 20 s on one shared H100.", "rev-vdW-DF2 force constants of an adsorbate by finite differences in our DFT code (68 atoms): 361 s on 16 vCPUs (AMD EPYC)."]}